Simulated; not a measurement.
{"formula": "Cs2KCuF6", "space_group": "Fm-3m", "property": "refractive index and optical absorption", "method": {"name": "r²SCAN by independent particles, moved to HSE06's gap, without excitons, local fields, phonons or spin–orbit coupling", "program": "dft", "known_error": "We have no test on magnets, and in our tests on 54 other crystals with direct gaps over 1.2 eV, it missed the refractive index measured below the gap by 3% on average."}, "notes": ["In a magnet one shift for all transitions is crude, and those within an ion's own shell, which colour many such crystals, are missing.", "The onsets share the error of HSE06's gap. In our tests on 44 magnetic insulators of 3d metals, HSE06 missed the measured gap, mostly an edge of absorption, by 0.7 eV on average, and was usually too wide.", "The remaining notes are on the crystal's structure and ground state.", "r²SCAN can choose the wrong magnetic order, or give one to a crystal that really has none."], "caution": "Some of these results are doubtful; see the notes after them.", "values": {"refractive_index_at_long_wavelengths": 1.56, "electronic_permittivity": 2.43, "refractive_index_at_589_nm": 1.58, "abbe_number": 36, "onset_of_direct_absorption_at_1_per_μm_eV": 4.32, "onset_above_band_gap_eV": 0.0, "onset_of_direct_absorption_at_10_per_μm_eV": 4.35, "direct_absorption_at_589_nm_per_μm": 0, "efficiency_of_an_ideal_solar_cell_0.5_μm_thick_by_direct_absorption_percent": 0.0}, "structure": {"cell": {"a": 8.947}, "sites": [["Cs", "8c", 0.25, 0.25, 0.25], ["K", "4a", 0, 0, 0], ["Cu", "4b", 0.5, 0.5, 0.5], ["F", "24e", 0.2874, 0, 0]], "relaxed_in": "r²SCAN", "starting_structure": "a calculated one from the Materials Project"}, "ground_state": {"method": "r²SCAN", "program": "dft", "energy_above_hull_meV_per_atom": 0, "magnetic_order": "antiferromagnetic"}, "notes_on_the_results": {"notes": ["Every transition is moved up by 2.01 eV, which makes the least direct gap 4.32 eV, as in HSE06. That is also its band gap.", "The transition across r²SCAN's least direct gap is weak: its Kane energy 2|p|²/m is 0.01 eV, as a mean over polarisations. The first transition at that point whose mean Kane energy is 1 eV or more lies 2.30 eV higher. But absorption is strong just above that gap, so the transition across the least direct gap doesn't describe the edge.", "Up to 11 eV, the mean ε₂, smoothed, has peaks of 2.6 at 5.2 eV and 6.5 at 6.6 eV.", "The order of its spins splits polarisations that the given structure makes alike, so the spread of the onsets is unsure, and the birefringence may owe something to that order.", "The remaining notes are on the crystal's structure and ground state.", "Without a U, the gap in r²SCAN of a compound with moments on an open d shell can be several times too narrow."]}, "run_times": {"this_property": ["HSE06 single point with band energies (20 atoms, 25 k-points, bands at 3 k-points, spin-polarised): 42 s on 16 vCPUs (AMD EPYC).", "r²SCAN single point with independent-particle optics, 2 runs (20 atoms, 108 k-points, spin-polarised): 16 s (1 k-point for the optics, 31 empty bands) and 4.4 min (72 empty bands) on 16 vCPUs (AMD EPYC).", "Together these used 86 vCPU-minutes."]}}